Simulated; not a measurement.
{"formula": "Sc2Zn5Al", "space_group": "Amm2", "property": "relaxed structure and formation energy", "method": {"name": "r²SCAN", "program": "dft", "known_error": "On alloys and other crystals with few anions or none in our tests, it missed measured formation enthalpies by 0.05 eV per atom and volumes by 1.5% on average. Its competing phases and elements may have used any of our builds. Put on one zero, their energies agreed within 0.13 meV per atom in nine of ten, but about one magnetic run in fifty ended in another state."}, "notes": ["A learned potential took the relaxation's first steps, and DFT finished it. No distortion of lower symmetry was looked for, except any that an order of spins or orbitals brings, so the crystal may be unstable against one.", "The hull is built from a list of measured and predicted phases of these elements, in the same method. Most of those were relaxed by a learned potential and then loosely by DFT, which in a few left the potential's cell as it was.", "In our tests the cohesive energies of 22 transition metals missed by 0.4 eV per atom on average, and a compound carries its elements' errors in proportion.", "The states at the Fermi level are averaged over about 0.1 eV.", "A label such as Sc1 counts that element's sites, in the structure's order.", "The formation energy is relative to hcp Sc (ferromagnetic in r²SCAN, unlike the real metal; the moments lower that metal by about 40 meV per Sc atom), hcp Zn and fcc Al.", "Our list of phases has no other structure of this formula, so none was compared."], "values": {"formation_energy_eV_per_atom": -0.345, "energy_above_hull_meV_per_atom": 37, "cohesive_energy_eV_per_atom": 2.72, "band_gap_eV": 0.0, "states_at_fermi_level_per_eV_per_atom": 0.43, "unenhanced_sommerfeld_coefficient_mJ_per_K2_per_mol_of_atoms": 1.01, "density_g_per_cm3": 5.66, "volume_Å3_per_atom": 16.28, "magnetic_order": "none", "dimensions_of_bonding": 3, "is_polar": true, "nearest_neighbours_Å": {"Zn–Zn": 2.65, "Zn–Al": 2.66, "Sc–Zn": 2.82}, "neighbours": {"Sc1": "10 Zn at 2.83 to 3.07 Å, 2 Al at 2.86 Å and 2 Sc at 3.58 Å", "Sc2": "10 Zn at 2.82 to 2.90 Å, 2 Al at 3.06 Å and 2 Sc at 3.58 Å", "Zn1": "8 Zn (4 at 2.66, 2 at 2.88 and 2 at 2.91 Å) and 4 Sc (2 at 2.83 and 2 at 3.07 Å) [anticuboctahedron]", "Zn2": "2 Al at 2.66 Å, 5 Zn at 2.69 to 2.91 Å and 4 Sc (2 at 2.82, 1 at 2.87 and 1 at 2.93 Å)", "Zn3": "5 Zn (1 at 2.65, 2 at 2.66 and 2 at 2.81 Å), 4 Sc (2 at 2.83, 1 at 2.89 and 1 at 2.90 Å) and 2 Al at 2.84 and 2.95 Å", "Al": "8 Zn (4 at 2.66, 2 at 2.84 and 2 at 2.95 Å) and 4 Sc (2 at 2.86 and 2 at 3.06 Å) [anticuboctahedron]"}, "lowest_mixture_of_other_formulas": [{"formula": "ScZn3", "space_group": "Pnma", "share_of_atoms": 0.8, "formation_energy_eV_per_atom": -0.359, "structure_is_by_analogy": true}, {"formula": "Sc2ZnAl5", "space_group": "Pbam", "share_of_atoms": 0.2, "formation_energy_eV_per_atom": -0.47, "structure_is_by_analogy": true}], "energy_above_that_mixture_meV_per_atom": 37}, "structure": {"cell": {"a": 4.344, "b": 6.116, "c": 9.805}, "sites": [["Sc", "2a", 0, 0, 0], ["Sc", "2b", 0.5, 0, 0.2903], ["Zn", "2a", 0, 0, 0.4751], ["Zn", "4d", 0, 0.2196, 0.735], ["Zn", "4e", 0.5, 0.2167, 0.5538], ["Al", "2b", 0.5, 0, 0.8103]], "relaxed_in": "r²SCAN", "before_relaxation": {"source": "a calculated one from the Open Quantum Materials Database", "space_group": "Amm2", "cell": {"a": 4.418, "b": 5.892, "c": 10.171}, "sites": [["Sc", "2a", 0, 0, 0], ["Sc", "2b", 0.5, 0, 0.3301], ["Zn", "2a", 0, 0, 0.5049], ["Zn", "4d", 0, 0.2417, 0.7465], ["Zn", "4e", 0.5, 0.24, 0.5825], ["Al", "2b", 0.5, 0, 0.8214]]}}, "notes_on_the_results": {"notes": ["No lower state came from starting with parallel or opposed spins."]}, "run_times": {"relaxation_and_ground_state": ["The learned potential PET-MAD, first guess at the structure, which DFT may not use (8 atoms): 11 s on 4 vCPUs (AMD EPYC).", "r²SCAN single point, 9 runs (8 atoms): from 10 s (288 k-points, light settings) to 25 s (672 k-points) on 4 vCPUs, summing to 2.5 min.", "r²SCAN single point, 4 runs (16 atoms, spin-polarised, light settings): from 9 s (120 k-points) to 14 s (126 k-points) on 16 vCPUs, summing to 50 s.", "r²SCAN relaxation, 2 runs (8 atoms): 17 s (300 k-points, 7 steps) and 22 s (672 k-points, 6 steps) on 16 vCPUs (AMD EPYC).", "r²SCAN single point with band energies (8 atoms, 336 k-points, bands at 297 k-points): 15 s on 16 vCPUs (AMD EPYC).", "Together these used 38 vCPU-minutes."]}}